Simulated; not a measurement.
{"step": "MoCp2* + H* → Mo(Cp)* + CpH*", "abbreviations": {"CpH": "cyclopentadiene, C5H6", "Cp": "cyclopentadienyl, C5H5"}, "face": "Mo(111)", "about": "Part of a network of reactions for the thermal atomic layer deposition of Mo on itself. The slab was cut from the crystal at rev-vdW-DF2's lattice (a = 3.149 Å), and is 9.7 Å thick, with its lowest 50% of atoms held. In rev-vdW-DF2 its surface energy is 8% above that of the lowest face that was tried, (110). In rev-vdW-DF2's tests of this slab with Cl, CO and an adatom, a finer k-mesh than the energies' moved an energy of adsorption by up to 0.03 eV (1.5%), a wider cell (where the site was the same) by 0.010 eV (0.6%), and more held layers by 0.06 eV (3.7%), where the percentages are of those energies' mean size.", "method": "Plane-wave PAW DFT in our DFT code. rev-vdW-DF2 made the structures and vibrations, from starts that learned potentials proposed, and r²SCAN+rVV10, optB88-vdW and RPBE are single points on those structures. optB88-vdW is close kin to rev-vdW-DF2, so their agreement shows little, and RPBE has no dispersion, so it binds large fragments too weakly. A star marks what is adsorbed. Each fragment is alone in its cell on a clean face, where a film that grows is crowded and rough. Energies are electronic, with no zero-point energy unless they say so. The slab is Mo108, with its lowest 54 atoms held, in a cell of 1.55 nm² by 27.5 Å, with a dipole correction. Its k-mesh is 2×2 shifted for structures and 2×2 shifted for energies, which are extrapolated from a Gaussian smearing of 0.2 eV. Each energy had a search for lower electronic states. rev-vdW-DF2's also tested for a magnet, and the other methods have spin only where it found one. Wavenumbers are with the slab held still, so by the reduced mass the stretch of a bond to one of its atoms is too low, by up to about half where that atom is much the lighter. Reactants and products are each at their lowest found, and apart, from runs that aren't among those timed here. Atoms count as bonded within 1.22 times the sum of their covalent radii plus 0.1 Å, and hollows of different stacking aren't told apart.", "search": "The learned potential PET-MAD began 32 scans, and refined the lowest. Another learned potential climbed from 32 copies of the lowest tops. DFT tried 1 of the lowest paths, and a lower one may exist. Moves between sites and conformers are taken to be faster than the step. One calculator jumped between all these structures, which is the likely cause of any warning on its trajectory's energy.", "known_errors": ["Against 15 barriers of small molecules on Ru, Rh, Ir and NiAl, derived from measurements (three are those of functionals that match molecular beams, one of them RPBE), the mean absolute error was 0.41 eV (46% of the mean size) in rev-vdW-DF2, 0.50 (55%) in r²SCAN+rVV10, 0.35 (39%) in optB88-vdW and 0.16 (18%) in RPBE. On average rev-vdW-DF2 put the 7 from the gas 0.56 eV (77%) too low, the 5 splittings on the surface 0.29 eV (31%) too low and the 3 recombinations 0.28 eV (22%) too high. In rev-vdW-DF2, 29 differences between them of over 0.2 eV (0.87 on average) were 58% off, and 86% had the right sign. So rev-vdW-DF2 missed our pass mark (0.2 eV and 25%, with differences under 50% off and 85% right in sign). RPBE met it. Trends between faces are barely tested. No measured case had a halogen, a precursor or a large ligand, or was on Mo or a silicide.", "In all 26 whole reactions that were checked against tabulated enthalpies (of metal halides, carbonyls and RuO₄), all four methods put the way from the gaseous precursor to the film too far uphill, by a mean 1.6 to 1.9 eV a molecule (47% to 57% of the mean size). Their spread doesn't show this error, and how it's shared among the steps is unknown.", "A random 162 steps were searched again on PET-MAD alone, about three times as hard and from another seed. In rev-vdW-DF2 its top was over 0.1 eV lower (about 14% of a typical barrier) in 24, and that much higher in 11. Only 10 of the lower ones were converged saddles that lead to the products, and those were at most 0.5 eV lower.", "As a test of the program alone, VASP made r²SCAN+rVV10 single points on the same structures for 1099 steps of smaller fragments without spin. Its barriers differed from our DFT code's by a mean 0.004 eV (0.6% of their mean size), and by at most 0.03."], "outcome": "The top is a saddle that was converged on DFT's forces, with a negative curvature along its mode. DFT relaxations from its two sides gave the structures before and after it. Those could stop at 0.05 eV/Å, so either may be a shelf and no true minimum. It's the highest point of a path of several stages, not all of which DFT followed.", "top_above_the_reactants_eV": {"rev-vdW-DF2": 1.36, "r²SCAN+rVV10": 1.5, "optB88-vdW": 1.42, "RPBE": 1.39, "range": "0.14 eV, 10% of their mean size (0.14 eV without RPBE)"}, "reaction_energy_eV": {"rev-vdW-DF2": 0.02, "r²SCAN+rVV10": 0.07, "optB88-vdW": -0.07, "RPBE": -0.44, "range": "0.51 eV, 340% of their mean size (0.14 eV without RPBE)", "signs": "differ"}, "rates": {"about": "By transition-state theory, at kT/h over the highest in free energy of the top and the two sides, with no tunnelling, diffusion or count of equivalent paths. Where two fragments meet, a constant is per site, and is to be multiplied by both coverages. The adsorbate's atoms vibrate harmonically on a rigid slab, with imaginary modes and those under 50 cm⁻¹ raised to that, which understates the entropy of what is loosely bound.", "°C": [200, 300, 400], "forward": {"rev-vdW-DF2_zero_point_change_to_the_top_eV": 0.0, "rev-vdW-DF2_prefactor_over_the_top_at_300_°C_per_s": "6.2e+12", "log10_rate_constant_per_s": {"rev-vdW-DF2": [-1.8, 0.8, 2.6], "r²SCAN+rVV10": [-3.3, -0.4, 1.5], "optB88-vdW": [-2.4, 0.3, 2.1], "RPBE": [-2.1, 0.5, 2.4], "range": [1.5, 1.2, 1.1], "range_without_RPBE": [1.5, 1.2, 1.1]}}, "backward": {"rev-vdW-DF2_zero_point_change_to_the_top_eV": -0.18, "rev-vdW-DF2_prefactor_over_the_top_at_300_°C_per_s": "2.1e+12", "log10_rate_constant_per_s": {"rev-vdW-DF2": [-0.2, 2.0, 3.6], "r²SCAN+rVV10": [-1.1, 1.3, 3.0], "optB88-vdW": [-1.7, 0.8, 2.6], "RPBE": [-5.3, -2.2, 0.0], "range": [5.1, 4.2, 3.6], "range_without_RPBE": [1.5, 1.2, 1.0]}}}, "in_rev-vdW-DF2": {"apart": {"MoCp2*": "Mo to 7 Mo; C to 1 Mo (×7); C to 2 Mo (×2); H to 1 Mo", "H*": "H to 2 Mo", "Mo(Cp)*": "Mo to 7 Mo", "CpH*": "C to 1 Mo (×2); C to 2 Mo (×2)"}, "along_the_path": {"before": {"eV_against_the_top_on_the_structures_mesh": -1.08, "parting_Mo1–C2_Å": 2.65, "forming_C6–H22_Å": 2.45, "bonded": "Mo to 7 Mo; C to 1 Mo (×7); C to 2 Mo (×2); H to 1 Mo; H to 3 Mo"}, "top": {"eV_against_the_top_on_the_structures_mesh": 0.0, "parting_Mo1–C2_Å": 3.23, "forming_C6–H22_Å": 1.21, "bonded": "Mo to 7 Mo; C to 1 Mo (×7); C to 2 Mo (×2); H to 1 Mo (×2)"}, "after": {"eV_against_the_top_on_the_structures_mesh": -0.36, "parting_Mo1–C2_Å": 2.79, "forming_C6–H22_Å": 1.1, "bonded": "Mo to 7 Mo; C to 1 Mo (×5); C to 2 Mo (×3); H to 1 Mo"}}, "at_the_top": {"bonds_to_the_slab_Å": {"Mo1–Mo(s)": [2.54, 2.62, 2.71, 2.75, 3.04, 3.08, 3.11], "C2–Mo(s)": [2.41], "C4–Mo(s)": [2.27], "C6–Mo(s)": [2.32], "C8–Mo(s)": [2.35], "C10–Mo(s)": [2.44], "C12–Mo(s)": [2.36], "C14–Mo(s)": [2.22, 2.4], "H15–Mo(s)": [2.12], "C16–Mo(s)": [2.55, 2.59], "C20–Mo(s)": [2.52], "H22–Mo(s)": [2.06]}, "own_bonds_Å": {"Mo1–C4": 2.52, "C2–C4": 1.44, "C4–C6": 1.51, "C6–C8": 1.5, "C2–C10": 1.41, "C8–C10": 1.43, "C12–C14": 1.48, "Mo1–C16": 2.51, "C14–C16": 1.5, "Mo1–C18": 2.17, "C16–C18": 1.46, "Mo1–C20": 2.58, "C12–C20": 1.44, "C18–C20": 1.46, "C6–H22": 1.21}, "bader_charge_e": -1.26, "bader_charges_e": {"Mo1": 0.39, "C2": -0.12, "C4": -0.28, "C6": -0.09, "C8": -0.21, "C10": -0.1, "C12": -0.17, "C14": -0.32, "C16": -0.27, "C18": -0.22, "C20": -0.2}, "work_function_eV": {"clean": 4.27, "with_it": 3.59}, "d_band_centre_of_the_bonded_atoms_when_clean_eV": -0.16, "largest_move_of_a_slab_atom_Å": 0.37, "wavenumbers_cm-1": "265i 68 85 114 120 138 145 174 183 201 207 237 261 285 335 342 499 544 568 599 642 656 710 734 739 744 772 784 820 838 840 852 867 898 903 930 967 971 995 1014 1019 1029 1030 1059 1125 1179 1182 1212 1251 1294 1295 1315 1373 1388 1421 1821 2561 2900 2938 3052 3055 3063 3072 3075 3087 3127", "structure_Å": "Mo1 0.00 0.00 0.96; C2 2.87 0.19 2.42; H3 2.89 -0.88 2.58; C4 1.70 1.03 2.51; H5 0.82 0.78 3.11; C6 2.15 2.47 2.35; H7 1.82 3.21 3.11; C8 3.61 2.36 2.03; H9 4.31 3.20 2.08; C10 3.99 0.99 2.13; H11 5.00 0.60 1.98; C12 -1.61 -2.71 1.87; H13 -1.72 -3.79 2.01; C14 -2.76 -1.85 1.50; H15 -3.75 -2.12 1.98; C16 -2.30 -0.46 1.86; H17 -3.07 0.31 2.05; C18 -1.13 -0.57 2.73; H19 -0.98 0.04 3.62; C20 -0.63 -1.92 2.56; H21 0.17 -2.35 3.17; H22 1.57 2.93 1.40; Mo(s) 0.08 0.04 -1.58; Mo(s) 0.02 2.63 -0.69; Mo(s) 2.29 -1.26 -0.67; Mo(s) -2.26 -1.30 -0.59; Mo(s) -2.17 1.36 0.07; Mo(s) 0.04 -2.51 0.20; Mo(s) 2.34 1.32 0.35; Mo(s) -4.52 -2.60 0.06"}}, "notes": ["Whatever has over nine atoms other than H is in a wider cell than the rest. Each energy is taken against its own cell's clean slab."], "doubts": ["Some of these results are doubtful; see the notes after them."], "notes_on_the_results": {"doubts": ["MoCp2* has a ring that lies on the slab, and holds its Mo by only one carbon, so it's well on the way to splitting."]}, "run_times": ["a search for a fragment's poses with the learned potential PET-MAD (129 atoms): 2,123 s on 16 vCPUs (Intel Xeon).", "a search for a step's saddles with the learned potential PET-MAD (130 atoms): 3,831 s on 16 vCPUs (Intel Xeon).", "rev-vdW-DF2 search for a saddle and its ends in our DFT code, with the learned potential PET-MAD choosing the steps (130 atoms): 2,633 s on 16 vCPUs (Intel Xeon).", "rev-vdW-DF2 relaxation of a slab in our DFT code (108 atoms): 110 s on 16 vCPUs (AMD EPYC).", "rev-vdW-DF2 single point on a slab in our DFT code, with a search for lower electronic states, 3 runs (108 to 130 atoms): 54 to 1,969 s each on 16 vCPUs (AMD EPYC, Intel Xeon).", "r²SCAN+rVV10 single point on a slab in our DFT code, with a search for lower electronic states, 2 runs (108 to 130 atoms): 330 to 990 s each on 16 vCPUs (Intel Xeon).", "optB88-vdW single point on a slab in our DFT code, with a search for lower electronic states, 2 runs (108 to 130 atoms): 64 to 206 s each on 16 vCPUs (AMD EPYC, Intel Xeon).", "RPBE single point on a slab in our DFT code, with a search for lower electronic states, 2 runs (108 to 130 atoms): 70 to 79 s each on 16 vCPUs (AMD EPYC).", "searches for saddles and their ends with a learned potential, and not DFT (130 atoms): 35 s on one shared H100.", "rev-vdW-DF2 force constants of an adsorbate by finite differences in our DFT code, 4 runs (130 atoms): 1,196 to 1,725 s each on 16 vCPUs (AMD EPYC, Intel Xeon)."]}